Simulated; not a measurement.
{"material": "amorphous SiO₂/largely crystalline HfO₂ with an oxide layer of 50% B and 50% Mo", "family": "dipole layers between amorphous silica and largely crystalline hafnia", "design": {"dopant": "Mo", "codopant": "B", "share": 50}, "added_cations_1e14_per_cm2": {"B": 3.63, "Mo": 3.63}, "method": "Learned potentials made this structure. NEP89 quenched the two films, and PET-MAD relaxed them, and then, with every mass set to 25 u, melted the middle of the stack at 5000 K, held it at 3200 K for 4.5 ps, cooled it to 1400 K in 9 ps and then to 100 K, and relaxed it. r²SCAN at 500 eV (PAW, Γ point, dipole correction) then relaxed it for up to 12 steps, towards 0.12 eV/Å. Atoms tagged 0 stayed where the potentials put them, and those tagged 2 moved as one body. The undoped stacks' and crystalline oxides' values were calculated beforehand in the DFT code, with the same PAW files. A threshold shift is the vacuum step of a blank, which is the same stack with a layer of HfO₂, less this stack's.", "check_against_measurements": "This method missed its check: for six elements, differences between mean shifts were 0.32 V off, where 0.25 was allowed and predicting no change gives 0.44. That supports a large change's direction, and not its size. The other quantities are unchecked. No measured shift was compared for B. No measured shift was compared for Mo.", "limits": "There is no silicon channel, gate metal or fixed charge, and the layer was put at the interface by hand. The potentials have no explicit long-range electrostatics. PET-MAD's energies favour large dipoles more than r²SCAN's do, so it probably exaggerates differences between layers. The slab's free faces can set its gap. The melt's height is fixed by an assumed volume for each oxide, which the added thickness mostly repeats.", "note": "This is one small glass. Its step scatters from glass to glass by 0.6 to 1.2 V, depending on the layer, so only the mean of many is a prediction. A state's shares are as the DFT code divides it among the atoms, and another division would give other shares.", "zero_of_the_shifts": "The blank only adds HfO₂ to HfO₂, which should shift nothing, yet its vacuum step lies 0.26 ± 0.05 V from that of the stack with no layer, for an unknown cause. So the zero of these shifts is unsure by about that much, and those from the blank were mostly more negative than the measured ones. This layer's mean shift is negative from the blank and positive from the stack with no layer, so the calculation doesn't show which way it moves a threshold.", "threshold_shift_of_all_cells_V": {"mean": -0.224, "standard_error": 0.072, "cells": 122, "mean_from_the_stack_with_no_layer": 0.048}, "r2SCAN": {"vacuum_step_hafnia_less_silica_eV": -1.05, "slab_gap_eV": 2.031, "highest_filled_state_shares": {"Si": 0.0, "O": 0.95, "Hf": 0.03, "B": 0.01, "Mo": 0.0}, "lowest_empty_state_shares": {"Si": 0.01, "O": 0.34, "Hf": 0.03, "B": 0.0, "Mo": 0.61}, "threshold_shift_V": -0.972, "largest_force_left_eV_per_angstrom": 0.058, "dopants": {"B": {"effective_coordination_number": 3.21, "oxygen_bond_angstrom": 1.395, "share_of_its_oxygens_on_Si": 0.23, "share_of_its_oxygens_on_Hf": 0.69}, "Mo": {"effective_coordination_number": 3.99, "oxygen_bond_angstrom": 1.781, "share_of_its_oxygens_on_Si": 0.06, "share_of_its_oxygens_on_Hf": 0.62}}, "Si_O_Si_bridges": 45, "oxygens_on_one_Si": 6, "O_O_bonds": 0}, "structure_from_the_learned_potentials": {"cell_angstrom": [10.5, 10.5, 30.0], "elements": "Si O O Si O O Si O O O O O O O O O O O Si Si O Si O O O O Si Si O O Si O O Si Si O Si O Si Si O O O O Si Si O O O O O O O Si Si O O O Si Si Si O O Si O O O Si O O O Si O Hf Hf O Hf O O O Hf O O Hf O O O O O O Hf Hf Hf O O O O Hf O Hf Hf O O Hf Hf O O Hf O Hf Hf O Hf O Hf O Hf O O O O O Hf O O Hf O O O Hf O O O O O O O O O O O Hf O Hf O O O B O O O O O O B Mo O Mo O O O B Mo B O Mo O O O O", "tags": "11011001011100100110111101100100010001010000011110010010001101101000101011122212211221222112121122221112122112222112111122112212112121122122111211111111111111111111111111", "positions_angstrom": [[4.334, 9.85, 11.726], [3.236, 6.673, 9.981], [6.627, 9.704, 5.582], [9.612, 1.007, 11.117], [1.558, 5.751, 12.916], [6.718, 4.893, 7.776], [4.509, 2.993, 8.489], [5.866, 2.957, 9.366], [7.6, 8.615, 7.874], [0.311, 0.624, 12.222], [5.334, 5.97, 11.39], [6.981, 9.814, 10.082], [5.556, 5.339, 5.439], [1.045, 4.351, 6.1], [4.213, 10.068, 10.128], [8.348, 3.036, 8.439], [1.243, 9.675, 5.713], [7.705, 4.468, 10.41], [2.218, 4.318, 12.31], [0.204, 8.68, 6.49], [4.232, 8.246, 11.915], [7.235, 10.056, 11.663], [3.043, 0.101, 12.373], [10.114, 7.905, 10.68], [4.457, 6.346, 7.558], [8.172, 0.878, 11.836], [4.558, 7.203, 10.728], [7.862, 9.688, 6.659], [9.864, 2.401, 6.402], [1.581, 4.21, 10.808], [4.021, 10.445, 8.599], [7.293, 3.114, 5.991], [2.915, 6.08, 5.466], [1.0, 2.9, 10.043], [3.371, 5.82, 8.621], [4.822, 3.277, 6.91], [7.117, 3.914, 9.02], [9.699, 10.426, 9.908], [1.555, 5.878, 6.355], [7.857, 4.589, 12.03], [3.652, 4.265, 9.039], [3.831, 10.454, 5.478], [1.917, 5.953, 7.936], [3.85, 1.557, 8.688], [6.113, 4.17, 6.437], [1.748, 0.357, 11.429], [5.42, 7.823, 9.508], [9.14, 1.726, 15.248], [5.767, 10.334, 12.318], [1.891, 1.73, 6.331], [5.171, 9.845, 7.617], [1.958, 1.661, 10.493], [8.015, 0.734, 7.148], [0.844, 2.901, 6.836], [8.666, 7.462, 11.33], [9.223, 9.119, 5.981], [2.683, 10.059, 7.763], [0.941, 3.118, 8.449], [0.169, 9.118, 9.716], [6.91, 8.396, 9.298], [2.395, 0.167, 6.276], [3.853, 4.36, 12.385], [8.034, 8.725, 12.189], [8.362, 2.306, 6.968], [1.555, 9.558, 10.454], [4.749, 7.971, 5.56], [0.517, 7.113, 6.098], [4.431, 6.442, 5.944], [7.782, 7.247, 10.007], [0.293, 8.938, 8.097], [10.012, 2.474, 10.573], [5.069, 9.499, 6.018], [4.92, 0.639, 20.736], [6.651, 2.092, 20.434], [1.265, 2.014, 20.441], [3.757, 9.168, 22.742], [4.874, 7.42, 23.03], [6.239, 0.417, 24.503], [10.3, 0.553, 20.966], [3.755, 5.674, 22.742], [4.872, 0.419, 23.028], [1.856, 7.371, 20.358], [8.052, 6.781, 16.844], [7.538, 9.162, 24.131], [3.757, 2.171, 22.74], [0.033, 8.115, 17.106], [9.007, 5.666, 22.742], [6.283, 2.163, 22.544], [8.682, 0.413, 24.553], [10.382, 5.681, 18.818], [0.64, 4.406, 17.106], [2.289, 9.167, 24.135], [1.69, 5.493, 19.928], [3.433, 3.921, 24.554], [3.11, 1.546, 19.19], [1.556, 10.336, 16.23], [8.682, 3.911, 24.552], [4.872, 3.922, 23.028], [8.686, 7.415, 24.559], [7.534, 2.162, 24.129], [1.867, 1.467, 17.485], [2.203, 4.921, 18.108], [7.366, 0.188, 20.492], [2.286, 2.169, 24.13], [6.099, 5.59, 20.295], [0.99, 3.919, 24.504], [9.008, 9.162, 22.742], [1.512, 9.305, 20.384], [5.022, 3.68, 20.856], [10.126, 7.414, 23.034], [10.122, 3.914, 23.029], [1.037, 9.158, 22.551], [7.537, 5.664, 24.131], [0.652, 2.861, 18.585], [5.873, 9.333, 19.965], [3.438, 7.421, 24.561], [9.086, 0.062, 19.305], [3.939, 5.451, 19.923], [1.083, 2.754, 16.042], [1.478, 6.072, 15.951], [6.285, 9.161, 22.547], [6.245, 7.415, 24.504], [9.068, 7.43, 18.616], [8.022, 6.07, 19.649], [6.24, 3.918, 24.502], [2.286, 5.67, 24.134], [10.074, 8.699, 19.808], [1.033, 2.163, 22.546], [8.543, 2.113, 19.481], [10.233, 2.902, 14.111], [6.284, 5.664, 22.546], [9.559, 9.96, 15.114], [1.034, 5.663, 22.548], [3.523, 9.579, 19.674], [2.488, 0.516, 21.166], [3.432, 0.42, 24.553], [9.006, 2.162, 22.738], [3.721, 1.504, 16.589], [0.995, 7.414, 24.51], [0.991, 0.419, 24.504], [5.502, 10.046, 18.028], [9.055, 4.079, 19.572], [5.541, 7.483, 20.712], [10.122, 0.413, 23.029], [8.871, 3.593, 12.824], [6.071, 5.114, 18.199], [9.05, 0.354, 17.279], [5.143, 4.847, 12.146], [10.181, 4.715, 14.96], [0.017, 3.889, 20.89], [9.762, 7.316, 14.474], [1.543, 8.179, 14.516], [6.313, 4.294, 12.598], [7.664, 8.815, 18.943], [3.823, 4.195, 20.407], [0.617, 6.262, 14.431], [5.932, 2.298, 18.517], [7.341, 5.148, 16.936], [2.587, 3.715, 20.696], [8.825, 4.13, 17.434], [0.909, 0.263, 18.865], [3.538, 0.458, 20.136], [0.508, 9.039, 15.69], [9.158, 0.59, 15.964], [6.41, 1.185, 15.922], [5.36, 1.145, 17.24], [6.72, 4.681, 15.447], [1.518, 3.17, 13.199], [8.566, 6.093, 12.2], [7.428, 3.971, 20.732]]}, "structure_after_r2SCAN": {"cell_angstrom": [10.5, 10.5, 30.0], "elements": "Si O O Si O O Si O O O O O O O O O O O Si Si O Si O O O O Si Si O O Si O O Si Si O Si O Si Si O O O O Si Si O O O O O O O Si Si O O O Si Si Si O O Si O O O Si O O O Si O Hf Hf O Hf O O O Hf O O Hf O O O O O O Hf Hf Hf O O O O Hf O Hf Hf O O Hf Hf O O Hf O Hf Hf O Hf O Hf O Hf O O O O O Hf O O Hf O O O Hf O O O O O O O O O O O Hf O Hf O O O B O O O O O O B Mo O Mo O O O B Mo B O Mo O O O O", "tags": "11011001011100100110111101100100010001010000011110010010001101101000101011122212211221222112121122221112122112222112111122112212112121122122111211111111111111111111111111", "positions_angstrom": [[4.346, 9.885, 11.725], [3.262, 6.68, 9.98], [6.627, 9.704, 5.582], [9.642, 1.047, 11.132], [1.747, 5.989, 12.702], [6.718, 4.893, 7.776], [4.509, 2.993, 8.489], [5.865, 2.964, 9.367], [7.6, 8.615, 7.874], [0.346, 0.61, 12.194], [5.391, 6.035, 11.374], [6.981, 9.876, 10.061], [5.556, 5.339, 5.439], [1.045, 4.351, 6.1], [4.223, 10.08, 10.124], [8.348, 3.036, 8.439], [1.243, 9.675, 5.713], [7.712, 4.51, 10.393], [2.28, 4.474, 12.193], [0.204, 8.68, 6.49], [4.244, 8.279, 11.908], [7.239, 10.136, 11.642], [3.056, 0.138, 12.357], [10.128, 7.968, 10.695], [4.457, 6.346, 7.558], [8.184, 0.947, 11.811], [4.578, 7.243, 10.716], [7.862, 9.688, 6.659], [9.864, 2.401, 6.402], [1.596, 4.294, 10.724], [4.021, 10.445, 8.599], [7.293, 3.114, 5.991], [2.915, 6.08, 5.466], [1.013, 2.942, 10.045], [3.371, 5.82, 8.621], [4.822, 3.277, 6.91], [7.117, 3.914, 9.02], [9.722, 10.479, 9.899], [1.555, 5.878, 6.355], [7.875, 4.684, 12.014], [3.652, 4.265, 9.039], [3.831, 10.454, 5.478], [1.917, 5.953, 7.936], [3.85, 1.557, 8.688], [6.113, 4.17, 6.437], [1.772, 0.388, 11.401], [5.426, 7.865, 9.493], [9.357, 2.11, 15.243], [5.772, 10.39, 12.304], [1.891, 1.73, 6.331], [5.171, 9.845, 7.617], [1.987, 1.72, 10.507], [8.015, 0.734, 7.148], [0.844, 2.901, 6.836], [8.669, 7.552, 11.338], [9.223, 9.119, 5.981], [2.683, 10.059, 7.763], [0.941, 3.118, 8.449], [0.18, 9.163, 9.711], [6.913, 8.445, 9.301], [2.395, 0.167, 6.276], [3.904, 4.411, 12.293], [8.023, 8.811, 12.176], [8.362, 2.306, 6.968], [1.587, 9.6, 10.409], [4.749, 7.971, 5.56], [0.517, 7.113, 6.098], [4.431, 6.442, 5.944], [7.796, 7.317, 10.013], [0.293, 8.938, 8.097], [10.039, 2.521, 10.601], [5.069, 9.499, 6.018], [5.146, 1.337, 20.521], [6.857, 2.772, 20.183], [1.552, 2.714, 20.234], [4.018, 9.857, 22.517], [5.136, 8.108, 22.806], [6.501, 1.106, 24.278], [10.572, 1.242, 20.728], [4.017, 6.362, 22.517], [5.133, 1.107, 22.803], [2.089, 8.042, 20.167], [8.286, 7.496, 16.651], [7.799, 9.851, 23.906], [4.018, 2.859, 22.515], [0.339, 8.604, 16.88], [9.269, 6.354, 22.518], [6.545, 2.851, 22.32], [8.943, 1.101, 24.328], [10.635, 6.327, 18.616], [0.92, 5.068, 16.953], [2.551, 9.856, 23.91], [1.91, 6.166, 19.784], [3.694, 4.609, 24.33], [3.324, 2.189, 18.963], [1.548, 10.953, 15.91], [8.943, 4.6, 24.327], [5.133, 4.61, 22.803], [8.948, 8.103, 24.334], [7.796, 2.851, 23.904], [2.05, 2.015, 17.259], [2.452, 5.537, 17.973], [7.57, 0.873, 20.326], [2.548, 2.858, 23.905], [6.352, 6.265, 20.072], [1.252, 4.608, 24.279], [9.27, 9.851, 22.517], [1.764, 9.976, 20.163], [5.279, 4.361, 20.615], [10.387, 8.103, 22.809], [10.383, 4.603, 22.804], [1.299, 9.846, 22.326], [7.798, 6.352, 23.906], [0.874, 3.469, 18.397], [6.09, 9.98, 19.815], [3.7, 8.11, 24.336], [9.269, 0.676, 19.187], [4.174, 6.143, 19.731], [1.26, 3.368, 15.896], [1.856, 6.482, 15.659], [6.547, 9.849, 22.322], [6.506, 8.103, 24.28], [9.308, 8.09, 18.424], [8.277, 6.698, 19.418], [6.502, 4.606, 24.278], [2.548, 6.358, 23.909], [10.308, 9.333, 19.641], [1.295, 2.851, 22.322], [8.75, 2.75, 19.224], [10.357, 3.386, 14.165], [6.546, 6.353, 22.321], [9.561, 10.306, 14.986], [1.296, 6.352, 22.324], [3.787, 10.242, 19.474], [2.733, 1.182, 20.956], [3.694, 1.109, 24.328], [9.268, 2.85, 22.514], [3.897, 1.931, 16.371], [1.257, 8.102, 24.285], [1.252, 1.108, 24.279], [5.804, 10.651, 17.837], [9.294, 4.702, 19.346], [5.762, 8.132, 20.543], [10.384, 1.102, 22.804], [8.934, 3.767, 12.82], [6.288, 5.804, 17.972], [9.146, 0.681, 17.173], [5.191, 4.901, 12.109], [10.35, 5.317, 14.767], [0.269, 4.576, 20.67], [10.093, 7.853, 14.123], [1.833, 8.643, 14.371], [6.344, 4.344, 12.583], [7.868, 9.389, 18.902], [4.075, 4.883, 20.185], [0.925, 6.738, 14.182], [6.109, 2.94, 18.264], [7.583, 5.858, 16.733], [2.854, 4.382, 20.51], [9.047, 4.807, 17.211], [1.153, 0.804, 18.595], [3.776, 1.128, 19.924], [0.659, 9.518, 15.418], [9.276, 0.925, 15.859], [6.597, 1.778, 15.699], [5.569, 1.723, 17.03], [6.982, 5.428, 15.223], [1.552, 3.382, 13.12], [8.538, 6.196, 12.2], [7.675, 4.625, 20.509]]}, "run_times": ["melt and quench of 2 cells with the learned potential PET-MAD, 64 runs (170 atoms): 2,168 to 5,358 s each on 4 vCPUs (AMD EPYC, Intel Xeon).", "r²SCAN relaxation, 128 runs (170 atoms): 112 to 1,341 s each on 16 vCPUs (AMD EPYC, Intel Xeon).", "HSE06 single point, 4 runs (170 atoms): 652 to 922 s each on 16 vCPUs (AMD EPYC, Intel Xeon)."]}